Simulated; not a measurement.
{"formula": "CuNiP2O7", "space_group": "C2", "property": "relaxed structure and formation energy", "method": {"name": "r²SCAN+U (U = 3 eV on Cu and 2.4 eV on Ni)", "program": "dft", "known_error": "On oxides, oxysalts and halides of mono- and divalent Cu in our tests, each left out of the fit of its elements' energies, it missed measured formation enthalpies by 0.02 eV per atom on average. Its competing phases and elements may have used one too. Put on one zero, their energies agreed within 0.13 meV per atom in nine of ten, but about one magnetic run in fifty ended in another state."}, "notes": ["A learned potential took the relaxation's first steps, and DFT finished it. No distortion of lower symmetry was looked for, except any that an order of spins or orbitals brings, so the crystal may be unstable against one.", "The hull is built from a list of measured and predicted phases of these elements, in the same method. Most of those were relaxed by a learned potential and then loosely by DFT, which in a few left the potential's cell as it was.", "The energies of the metals with a U, and of O₂, F₂ and Cl₂, each have a shift that is fitted to measured formation enthalpies.", "A label such as O1 counts that element's sites, in the structure's order.", "The formation energy is relative to Cu's fitted energy, Ni's fitted energy, black P (measured enthalpies usually start from red P or else from white P, which lies higher) and O₂'s fitted energy.", "Its gap is called direct or indirect in the zone of the magnetic cell, which is twice as large as the crystal's primitive cell and folds its bands.", "In our tests on ten oxides and oxychlorides of divalent Cu, the gap in r²SCAN with a U missed measured ones by 0.4 eV on average, and was from 1.0 too narrow to 0.4 too wide.", "r²SCAN+U can choose the wrong magnetic order, or give one to a crystal that really has none.", "Where Cu is beyond divalent, the gap and the moments can be false: r²SCAN with a U gave both to LaCuO₃, whose films are paramagnetic metals (Wang et al., arXiv:2504.07369, 2025)."], "caution": "Some of these results are doubtful; see the notes after them.", "structure": {"cell": {"a": 6.576, "b": 8.204, "c": 4.506, "beta": 105.92}, "sites": [["Cu", "2a", 0, 0, 0], ["Ni", "2a", 0, 0.3745, 0], ["P", "4c", 0.2091, 0.6987, 0.4075], ["O", "2b", 0, 0.7406, 0.5], ["O", "4c", 0.1207, 0.1874, 0.2823], ["O", "4c", 0.1956, 0.5411, 0.2362], ["O", "4c", 0.2318, 0.8477, 0.212]], "relaxed_in": "r²SCAN+U (U = 3 eV on Cu and 2.4 eV on Ni)", "before_relaxation": {"source": "a calculated one from the Open Quantum Materials Database", "space_group": "C2", "cell": {"a": 6.539, "b": 8.167, "c": 4.479, "beta": 105.65}, "sites": [["Cu", "2a", 0, 0, 0], ["Ni", "2a", 0, 0.3763, 0], ["P", "4c", 0.2112, 0.6994, 0.407], ["O", "2b", 0, 0.7418, 0.5], ["O", "4c", 0.1182, 0.1886, 0.2801], ["O", "4c", 0.1978, 0.5402, 0.2342], ["O", "4c", 0.2346, 0.8505, 0.2111]]}}, "values": {"formation_energy_eV_per_atom": -1.998, "energy_above_hull_meV_per_atom": 18, "band_gap_eV": 1.93, "gap_is_direct": false, "least_direct_gap_eV": 1.96, "density_g_per_cm3": 4.21, "volume_Å3_per_atom": 10.63, "magnetic_order": "antiferromagnetic", "kind_of_order_is_decided_in_this_method": true, "net_moment_μB_per_formula_unit": 0.0, "dimensions_of_bonding": 3, "is_polar": true, "nearest_neighbours_Å": {"P–O": 1.5, "Ni–O": 1.98, "Cu–O": 2.0}, "neighbours": {"Cu": "6 O (2 at 2.00, 2 at 2.01 and 2 at 2.53 Å)", "Ni": "6 O (2 at 1.98, 2 at 2.01 and 2 at 2.23 Å) [NiO₆ octahedron, uneven bonds, angles 80 to 108°]", "P": "4 O (1 at 1.50, 2 at 1.54 and 1 at 1.58 Å)", "O1": "2 P at 1.58 Å (155° apart)", "O2 and O4": "1 P at 1.54 Å, 1 Ni at 2.01 to 2.23 Å and 1 Cu at 2.00 to 2.01 Å", "O3": "1 P at 1.50 Å, 1 Ni at 1.98 Å (P–O–Ni 144°) and 1 Cu at 2.53 Å"}, "shortest_distances_of_other_pairs_Å": {"Cu–Ni": 3.07}, "lowest_mixture_of_other_formulas": [{"formula": "Cu2P2O7", "space_group": "C2/c", "share_of_atoms": 0.5, "formation_energy_eV_per_atom": -1.918, "structure_is_from": "the Materials Project"}, {"formula": "Ni2P2O7", "space_group": "P2_1/c", "share_of_atoms": 0.5, "formation_energy_eV_per_atom": -2.1, "structure_is_from": "the Materials Project"}], "energy_above_that_mixture_meV_per_atom": 11}, "notes_on_the_results": {"notes": ["The crystal lies 18 meV per atom above another structure of this formula, one built by analogy with a form of CuZnP₂O₇, in space group P-1. That structure has a formation energy of −2.016 eV per atom and 10.6 Å³ per atom, and is listed with 22 atoms in its primitive cell. On its own mesh of k-points, that structure's gap is 2.2 eV in r²SCAN+U (a full calculation may find another magnetic order, and a gap that differs by about 1 eV).", "The relaxed crystal is itself among the listed phases, one from OQMD.", "Occupations of the d shells' natural orbitals, out of 1 for each spin, with U = 3 eV on Cu and 2.4 eV on Ni: Cu, majority 1.00 × 3, 0.99 × 2 and minority 1.00 × 3, 0.99, 0.26; Ni, majority 1.00 × 3, 0.99 × 2 and minority 1.00 × 3, 0.14, 0.09.", "The electrons with a U may settle in several states, and this is the lowest that a search found in this cell."]}, "run_times": {"relaxation_and_ground_state": ["The learned potential PET-OMat, first guess at the structure, which DFT may not use (11 atoms): 14 s on 4 vCPUs (AMD EPYC).", "r²SCAN+U single point, 16 runs: from 10 s (11 atoms, 80 k-points, light settings) to 25 s (22 atoms, 48 k-points, spin-polarised, light settings) on 4 vCPUs (AMD EPYC), summing to 4.9 min.", "r²SCAN+U single point, 7 runs (spin-polarised): from 10 s (22 atoms, 48 k-points, light settings) to 24 s (22 atoms, 180 k-points) on 16 vCPUs (AMD EPYC), summing to 1.8 min.", "r²SCAN+U search for the lowest filling of the orbitals, 2 runs (spin-polarised, light settings): 27 s (22 atoms, 12 k-points) and 32 s (11 atoms, 24 k-points) on 4 vCPUs (AMD EPYC).", "r²SCAN+U relaxation (11 atoms, 80 k-points, spin-polarised, 6 steps): 12 s on 16 vCPUs (AMD EPYC).", "r²SCAN+U single point with band energies, 2 runs (22 atoms, 180 k-points, spin-polarised): 46 s (bands at 75 k-points) and 57 s (bands at 90 k-points) on 16 vCPUs (AMD EPYC).", "Together these used 83 vCPU-minutes."]}}